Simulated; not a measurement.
{"material": "amorphous SiO₂/largely crystalline HfO₂ with an oxide layer of 75% U and 25% Te", "family": "dipole layers between amorphous silica and largely crystalline hafnia", "design": {"dopant": "Te", "codopant": "U", "share": 75}, "added_cations_1e14_per_cm2": {"Te": 1.81, "U": 5.44}, "method": "Learned potentials made this structure. NEP89 quenched the two films, and PET-MAD relaxed them, and then, with every mass set to 25 u, melted the middle of the stack at 5000 K, held it at 3200 K for 4.5 ps, cooled it to 1400 K in 9 ps and then to 100 K, and relaxed it. r²SCAN at 500 eV (PAW, Γ point, dipole correction) then relaxed it for up to 12 steps, towards 0.12 eV/Å. Atoms tagged 0 stayed where the potentials put them, and those tagged 2 moved as one body. The undoped stacks' and crystalline oxides' values were calculated beforehand in the DFT code, with the same PAW files. A threshold shift is the vacuum step of a blank, which is the same stack with a layer of HfO₂, less this stack's.", "check_against_measurements": "This method missed its check: for six elements, differences between mean shifts were 0.32 V off, where 0.25 was allowed and predicting no change gives 0.44. That supports a large change's direction, and not its size. The other quantities are unchecked. No measured shift was compared for Te. No measured shift was compared for U.", "limits": "There is no silicon channel, gate metal or fixed charge, and the layer was put at the interface by hand. The potentials have no explicit long-range electrostatics. PET-MAD's energies favour large dipoles more than r²SCAN's do, so it probably exaggerates differences between layers. The slab's free faces can set its gap. The melt's height is fixed by an assumed volume for each oxide, which the added thickness mostly repeats.", "note": "This is one small glass. Its step scatters from glass to glass by 0.6 to 1.2 V, depending on the layer, so only the mean of many is a prediction. A state's shares are as the DFT code divides it among the atoms, and another division would give other shares.", "zero_of_the_shifts": "The blank only adds HfO₂ to HfO₂, which should shift nothing, yet its vacuum step lies 0.26 ± 0.05 V from that of the stack with no layer, for an unknown cause. So the zero of these shifts is unsure by about that much, and those from the blank were mostly more negative than the measured ones.", "threshold_shift_of_all_cells_V": {"mean": -0.305, "standard_error": 0.071, "cells": 121, "mean_from_the_stack_with_no_layer": -0.029}, "r2SCAN": {"vacuum_step_hafnia_less_silica_eV": -0.872, "slab_gap_eV": 0.843, "highest_filled_state_shares": {"O": 0.95, "Si": 0.0, "Hf": 0.05, "Te": 0.0, "U": 0.0}, "lowest_empty_state_shares": {"O": 0.07, "Si": 0.0, "Hf": 0.0, "Te": 0.0, "U": 0.93}, "threshold_shift_V": -0.772, "largest_force_left_eV_per_angstrom": 1.623, "dopants": {"Te": {"effective_coordination_number": 2.93, "oxygen_bond_angstrom": 1.885, "share_of_its_oxygens_on_Si": 0.0, "share_of_its_oxygens_on_Hf": 0.83}, "U": {"effective_coordination_number": 4.61, "oxygen_bond_angstrom": 2.019, "share_of_its_oxygens_on_Si": 0.32, "share_of_its_oxygens_on_Hf": 0.32}}, "Si_O_Si_bridges": 43, "oxygens_on_one_Si": 10, "O_O_bonds": 0}, "structure_from_the_learned_potentials": {"cell_angstrom": [10.5, 10.5, 30.0], "elements": "O Si Si O O Si Si O O Si O O Si O O O O O Si O O O O O O O O O Si O O Si O O O Si Si O O O Si O O O Si O O Si O O Si Si Si O Si O O O O Si O O Si Si Si O Si Si O O O O O O Hf O Hf Hf O O O O Hf Hf O Hf O O O O O O Hf Hf O O Hf Hf O O Hf O O Hf Hf O O O O Hf Hf O O Hf O O Hf O O O O O Hf O O Hf O Hf O Hf O O O O Hf O O O Hf O O O O Hf O Te O O O U O U O U O O O O O O U O O O O Te O O O U O O U O", "tags": "011101000001011010001111010101010000000011110111101000111001010111011001112211222121221112221211221122122221111211211122121212111222221211221121111111111111111111111111111111", "positions_angstrom": [[0.079, 10.281, 7.523], [9.063, 4.646, 12.335], [7.441, 5.948, 10.24], [0.84, 3.567, 9.693], [1.404, 2.57, 7.32], [6.835, 3.345, 8.939], [5.028, 10.358, 6.888], [2.867, 2.865, 5.209], [10.083, 4.404, 7.543], [9.795, 4.608, 5.932], [2.537, 8.238, 8.292], [8.12, 2.761, 9.66], [1.362, 2.436, 5.698], [8.787, 8.757, 11.762], [4.185, 0.55, 10.615], [9.0, 10.304, 5.364], [8.742, 6.834, 9.877], [5.268, 10.115, 8.467], [1.043, 3.939, 8.119], [8.203, 4.44, 5.58], [8.515, 9.284, 9.112], [6.22, 6.967, 10.391], [1.311, 2.088, 12.128], [1.392, 6.395, 9.905], [4.459, 1.349, 6.584], [7.918, 1.012, 11.76], [0.972, 0.906, 5.308], [4.147, 8.374, 10.264], [0.024, 10.211, 5.886], [10.163, 5.732, 11.874], [4.045, 9.175, 6.355], [4.501, 2.137, 10.752], [6.815, 3.069, 7.364], [0.403, 8.743, 5.365], [2.076, 5.134, 7.725], [9.358, 0.05, 8.576], [3.682, 5.298, 7.946], [0.218, 3.483, 5.171], [10.279, 6.094, 5.482], [7.656, 1.917, 5.245], [4.622, 6.827, 10.544], [7.918, 9.45, 14.664], [7.682, 5.122, 11.62], [3.141, 2.863, 10.318], [0.621, 7.326, 6.105], [4.049, 5.67, 9.518], [5.192, 9.907, 13.764], [4.965, 9.768, 10.038], [6.256, 9.635, 11.047], [2.228, 7.192, 5.894], [1.343, 8.159, 13.616], [4.264, 2.882, 6.056], [7.805, 0.562, 6.11], [8.265, 0.832, 7.655], [8.856, 1.941, 10.813], [5.58, 2.647, 9.662], [6.964, 4.95, 9.069], [6.435, 10.212, 6.105], [4.238, 3.925, 7.313], [1.193, 6.025, 11.47], [4.31, 6.599, 7.193], [6.418, 6.651, 19.131], [3.308, 7.849, 6.903], [1.744, 3.209, 11.037], [1.15, 7.695, 8.972], [9.803, 0.949, 9.888], [7.058, 3.302, 5.793], [9.185, 8.35, 10.252], [0.287, 8.627, 9.988], [5.545, 3.432, 5.176], [0.199, 7.421, 7.689], [9.406, 3.14, 11.806], [9.608, 7.383, 21.148], [3.734, 5.074, 18.651], [4.215, 3.796, 23.303], [0.334, 3.799, 24.778], [8.64, 0.715, 18.913], [3.42, 0.034, 19.432], [5.631, 5.551, 22.82], [3.101, 5.546, 23.015], [2.775, 0.295, 24.826], [0.018, 2.676, 15.584], [6.879, 2.045, 24.404], [10.334, 5.517, 20.583], [8.352, 5.546, 23.015], [6.88, 9.045, 24.404], [6.354, 4.059, 14.244], [9.852, 0.293, 20.938], [1.473, 6.673, 20.267], [8.024, 7.295, 24.827], [5.584, 3.799, 24.775], [5.628, 2.049, 22.818], [4.192, 3.378, 17.678], [1.63, 9.044, 24.405], [4.313, 5.749, 14.827], [4.357, 3.801, 21.158], [1.63, 5.545, 24.406], [4.217, 7.296, 23.304], [2.214, 3.193, 17.342], [4.902, 9.029, 19.114], [1.63, 2.045, 24.403], [0.334, 0.299, 24.777], [2.224, 9.161, 20.15], [9.467, 3.796, 23.303], [9.466, 7.298, 23.304], [0.333, 7.301, 24.78], [0.379, 2.05, 22.82], [0.371, 5.469, 16.608], [4.913, 2.514, 12.269], [7.324, 8.754, 16.529], [3.099, 5.406, 20.404], [3.102, 9.045, 23.015], [7.743, 9.531, 18.289], [0.354, 3.579, 17.304], [8.025, 0.295, 24.826], [9.582, 3.744, 21.268], [9.512, 6.165, 15.471], [9.527, 1.216, 13.806], [2.775, 7.293, 24.828], [3.101, 2.048, 23.014], [6.159, 3.988, 17.672], [8.352, 9.047, 23.015], [5.499, 2.117, 20.708], [2.776, 3.795, 24.829], [8.999, 4.721, 13.966], [9.466, 0.297, 23.302], [8.286, 1.516, 17.017], [7.448, 5.396, 18.007], [9.23, 5.238, 18.932], [4.215, 0.297, 23.302], [5.583, 0.3, 24.776], [0.381, 5.551, 22.821], [8.352, 2.047, 23.014], [5.583, 7.299, 24.779], [0.398, 8.934, 20.663], [0.38, 9.049, 22.819], [10.119, 2.26, 18.819], [6.079, 0.036, 16.556], [6.88, 5.545, 24.405], [5.63, 9.049, 22.82], [4.33, 7.087, 21.064], [4.522, 0.448, 21.144], [8.026, 3.795, 24.828], [0.514, 2.273, 20.661], [8.632, 4.204, 16.514], [5.866, 8.025, 20.33], [0.226, 7.316, 14.416], [0.884, 9.671, 13.301], [1.708, 7.312, 12.287], [4.426, 0.149, 15.668], [2.728, 0.76, 14.57], [8.097, 2.671, 15.387], [2.779, 8.259, 14.454], [0.837, 1.138, 14.104], [1.454, 4.112, 20.355], [7.598, 6.638, 16.407], [6.528, 7.697, 13.29], [4.525, 1.905, 18.942], [2.069, 1.323, 20.092], [3.302, 10.491, 17.305], [4.721, 7.529, 13.993], [10.373, 9.617, 18.708], [1.981, 4.655, 11.775], [4.324, 6.471, 12.107], [4.599, 2.408, 15.852], [0.584, 8.944, 17.053], [9.445, 8.119, 16.58], [2.782, 3.462, 14.04], [0.403, 10.484, 16.051], [4.548, 3.746, 13.989], [7.268, 1.599, 19.993], [5.34, 8.276, 15.829], [7.269, 9.794, 12.805], [7.054, 1.514, 14.409]]}, "structure_after_r2SCAN": {"cell_angstrom": [10.5, 10.5, 30.0], "elements": "O Si Si O O Si Si O O Si O O Si O O O O O Si O O O O O O O O O Si O O Si O O O Si Si O O O Si O O O Si O O Si O O Si Si Si O Si O O O O Si O O Si Si Si O Si Si O O O O O O Hf O Hf Hf O O O O Hf Hf O Hf O O O O O O Hf Hf O O Hf Hf O O Hf O O Hf Hf O O O O Hf Hf O O Hf O O Hf O O O O O Hf O O Hf O Hf O Hf O O O O Hf O O O Hf O O O O Hf O Te O O O U O U O U O O O O O O U O O O O Te O O O U O O U O", "tags": "011101000001011010001111010101010000000011110111101000111001010111011001112211222121221112221211221122122221111211211122121212111222221211221121111111111111111111111111111111", "positions_angstrom": [[0.079, 10.281, 7.523], [9.179, 4.609, 12.197], [7.541, 5.962, 10.131], [0.824, 3.567, 9.676], [1.404, 2.57, 7.32], [6.936, 3.4, 8.904], [5.028, 10.358, 6.888], [2.867, 2.865, 5.209], [10.083, 4.404, 7.543], [9.795, 4.608, 5.932], [2.537, 8.238, 8.292], [8.301, 2.912, 9.562], [1.362, 2.436, 5.698], [8.922, 8.75, 11.801], [4.359, 0.502, 10.672], [9.0, 10.304, 5.364], [8.848, 6.854, 9.859], [5.268, 10.115, 8.467], [1.043, 3.939, 8.119], [8.203, 4.44, 5.58], [8.56, 9.279, 9.142], [6.302, 6.935, 10.349], [1.453, 2.064, 11.936], [1.46, 6.373, 9.821], [4.459, 1.349, 6.584], [7.751, 1.109, 11.501], [0.972, 0.906, 5.308], [4.23, 8.316, 10.324], [0.024, 10.211, 5.886], [10.366, 5.594, 11.748], [4.045, 9.175, 6.355], [4.552, 2.103, 10.622], [6.815, 3.069, 7.364], [0.403, 8.743, 5.365], [2.076, 5.134, 7.725], [9.358, 0.05, 8.576], [3.682, 5.298, 7.946], [0.218, 3.483, 5.171], [10.279, 6.094, 5.482], [7.656, 1.917, 5.245], [4.719, 6.755, 10.55], [7.836, 9.427, 14.584], [7.824, 5.064, 11.448], [3.177, 2.684, 9.997], [0.621, 7.326, 6.105], [4.101, 5.631, 9.517], [5.283, 9.878, 13.508], [5.08, 9.701, 10.044], [6.413, 9.511, 10.984], [2.228, 7.192, 5.894], [1.542, 8.201, 13.385], [4.264, 2.882, 6.056], [7.805, 0.562, 6.11], [8.265, 0.832, 7.655], [8.875, 1.978, 10.722], [5.733, 2.673, 9.693], [7.032, 5.01, 8.94], [6.435, 10.212, 6.105], [4.238, 3.925, 7.313], [1.379, 5.916, 11.353], [4.31, 6.599, 7.193], [6.706, 7.485, 18.208], [3.308, 7.849, 6.903], [1.889, 3.156, 10.836], [1.164, 7.696, 8.95], [9.833, 0.948, 9.875], [7.058, 3.302, 5.793], [9.267, 8.362, 10.272], [0.363, 8.627, 10.006], [5.545, 3.432, 5.176], [0.199, 7.421, 7.689], [9.469, 3.038, 11.845], [9.782, 7.874, 20.592], [3.727, 5.595, 17.996], [4.414, 4.309, 22.7], [0.532, 4.312, 24.175], [8.845, 1.1, 18.63], [3.59, 0.475, 18.934], [5.83, 6.064, 22.218], [3.3, 6.059, 22.412], [2.974, 0.808, 24.223], [0.001, 2.653, 14.884], [7.078, 2.558, 23.801], [10.49, 6.016, 20.047], [8.551, 6.059, 22.413], [7.079, 9.557, 23.801], [6.622, 4.089, 13.821], [10.011, 0.783, 20.367], [1.594, 7.241, 19.639], [8.223, 7.807, 24.225], [5.783, 4.312, 24.173], [5.827, 2.562, 22.215], [4.276, 3.843, 17.173], [1.829, 9.556, 23.802], [4.705, 5.847, 14.789], [4.5, 4.35, 20.527], [1.828, 6.058, 23.803], [4.415, 7.809, 22.702], [2.373, 3.317, 16.739], [5.206, 9.594, 18.622], [1.828, 2.558, 23.801], [0.533, 0.812, 24.174], [2.561, 9.568, 19.777], [9.666, 4.309, 22.701], [9.665, 7.81, 22.701], [0.532, 7.813, 24.177], [0.578, 2.562, 22.217], [0.382, 5.514, 16.124], [4.742, 2.648, 12.143], [7.267, 8.795, 16.627], [3.25, 5.922, 19.801], [3.301, 9.558, 22.413], [7.958, 9.941, 18.102], [0.505, 3.583, 16.57], [8.224, 0.807, 24.223], [9.751, 4.226, 20.663], [9.527, 6.387, 15.082], [9.552, 0.631, 13.339], [2.973, 7.806, 24.225], [3.3, 2.56, 22.412], [6.228, 4.282, 17.88], [8.55, 9.559, 22.413], [5.646, 2.664, 20.081], [2.974, 4.308, 24.226], [9.087, 4.852, 13.791], [9.664, 0.81, 22.7], [8.388, 1.724, 16.531], [7.555, 5.711, 17.589], [9.22, 5.857, 18.537], [4.414, 0.809, 22.7], [5.782, 0.813, 24.174], [0.58, 6.063, 22.218], [8.551, 2.56, 22.411], [5.782, 7.812, 24.176], [0.715, 9.299, 20.135], [0.579, 9.562, 22.217], [10.278, 2.646, 18.256], [6.117, 0.304, 16.341], [7.079, 6.058, 23.802], [5.829, 9.562, 22.218], [4.594, 7.541, 20.374], [4.719, 0.988, 20.579], [8.224, 4.308, 24.225], [0.72, 2.79, 20.113], [8.54, 4.288, 16.238], [6.121, 8.539, 19.779], [0.252, 7.672, 14.193], [1.327, 9.725, 12.834], [1.923, 7.149, 12.226], [4.591, 0.567, 15.334], [3.021, 1.052, 14.331], [7.78, 2.858, 15.103], [2.878, 8.274, 14.353], [0.85, 1.047, 13.73], [1.632, 4.626, 19.791], [7.648, 6.76, 15.861], [6.618, 7.668, 13.219], [4.572, 2.311, 18.372], [2.191, 1.731, 19.539], [3.369, 10.686, 16.849], [4.866, 7.753, 13.91], [10.682, 9.957, 18.215], [2.255, 4.574, 11.567], [4.503, 6.293, 12.117], [5.079, 2.878, 15.462], [0.692, 8.955, 16.698], [9.47, 8.232, 16.449], [2.905, 4.003, 14.02], [0.609, 10.426, 15.547], [4.644, 4.164, 13.598], [7.44, 2.064, 19.504], [5.347, 8.474, 15.726], [7.426, 9.93, 12.755], [6.982, 1.461, 14.084]]}, "run_times": ["melt and quench of 2 cells with the learned potential PET-MAD, 64 runs (174 atoms): 2,227 to 6,177 s each on 4 vCPUs (AMD EPYC, Intel Xeon).", "r²SCAN relaxation, 127 runs (174 atoms): 573 to 6,241 s each on 16 vCPUs (AMD EPYC, Intel Xeon).", "HSE06 single point, 4 runs (174 atoms): 844 to 1,177 s each on 16 vCPUs (AMD EPYC)."]}